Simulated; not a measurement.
{"step": "MoO2Cl2* → MoOCl2* + O*", "covered_by": "CO*, 12 in the cell, or 10.7 a nm²", "face": "Mo(110)", "about": "Part of a network of reactions for the thermal atomic layer deposition of Mo on itself. The slab was cut from the crystal at rev-vdW-DF2's lattice (a = 3.149 Å), and is 6.7 Å thick, with its lowest 50% of atoms held. In rev-vdW-DF2's tests of this slab with Cl, CO and an adatom, a finer k-mesh than the energies' moved an energy of adsorption by up to 0.03 eV (1.5%), a wider cell (where the site was the same) by 0.02 eV (0.8%), and more held layers by 0.02 eV (0.9%), where the percentages are of those energies' mean size. ", "method": "Plane-wave PAW DFT in our DFT code. rev-vdW-DF2 made the structures and vibrations, from starts that learned potentials proposed, and r²SCAN+rVV10, optB88-vdW and RPBE are single points on those structures. optB88-vdW is close kin to rev-vdW-DF2, so their agreement shows little. RPBE has no dispersion, so it binds large fragments too weakly, to the slab and to each other. A star marks what is adsorbed. Energies are electronic, with no zero-point energy unless they say so. PET-MAD ran with D3 dispersion. The slab is Mo64, with its lowest 32 atoms held, in a cell of 1.12 nm² by 25 Å, with a dipole correction. Its k-mesh is 2×2 shifted for structures and 3×3 for energies, which are extrapolated from a Gaussian smearing of 0.2 eV. Each energy had a search for lower electronic states. rev-vdW-DF2's also tested for a magnet, and the other methods have spin only where it found one. In a bond or a structure the slab's atoms are marked (s) and the layer's (l), and z is from the slab's highest atom under the layer alone. Atoms count as bonded within 1.22 times the sum of their covalent radii plus 0.1 Å, and hollows of different stacking aren't told apart. Wavenumbers are with the slab held still, so by the reduced mass the stretch of a bond to one of its atoms is too low, by up to about half where that atom is much the lighter. The layer is held still too, so the stretch of a heavy atom's bond to one of its light atoms can be several times too low. The layer's copies are spectators, and whatever the equation names is added to them. Every structure has that same count, which stay whole on the slab but are arranged anew, and its energy is taken against the layer alone, as its own search arranged it, which needn't be the lowest way. What is added can squeeze the spectators into the rest of a small cell, which can cost more than on a wide face at this coverage. Only a metal atom that is added, bare or in a complex, may bond to spectators, and not if one of its ligands is their like. Any other bond to one counts as another species, and so as another step. Whether such a layer would form, or last at a process's temperature, isn't tested here. Each reactant and product is at its lowest found, in a cell of its own with the whole layer. But MoO2Cl2* was sought by landing the free molecule, so a lower form may lie behind a barrier. A path may pass through such a form, and the values still count from the given one.", "the_layer_alone_in_rev-vdW-DF2": {"copies_by_their_bonds": {"C to 1 Mo": 8, "C to 3 Mo": 4}}, "search": "The learned potential PET-MAD began 18 scans and 40 guesses with the bonds half made, tried tops in 64 further arrangements of the spectators, and refined the lowest. DFT tried 3 of its lowest paths, and a lower one may exist. Moves between sites, of the spectators too, are taken to be faster than the step.", "known_errors": ["Against 15 barriers of small molecules on Ru, Rh, Ir and NiAl, derived from measurements (three are those of functionals that match molecular beams, one of them RPBE), the mean absolute error was 0.41 eV (46% of the mean size) in rev-vdW-DF2, 0.50 (55%) in r²SCAN+rVV10, 0.35 (39%) in optB88-vdW and 0.16 (18%) in RPBE. On average rev-vdW-DF2 put the 7 from the gas 0.56 eV (77%) too low, the 5 splittings on the surface 0.29 eV (31%) too low and the 3 recombinations 0.28 eV (22%) too high. In rev-vdW-DF2, 29 differences between them of over 0.2 eV (0.87 on average) were 58% off, and 86% had the right sign. So rev-vdW-DF2 missed our pass mark (0.2 eV and 25%, with differences under 50% off and 85% right in sign). RPBE met it. Trends between faces are barely tested. No measured case had a halogen, a precursor or a large ligand, or was on Mo or a silicide.", "In all 26 whole reactions that were checked against tabulated enthalpies (of metal halides, carbonyls and RuO₄), all four methods put the way from the gaseous precursor to the film too far uphill, by a mean 1.6 to 1.9 eV a molecule (47% to 57% of the mean size). Their spread doesn't show this error, and how it's shared among the steps is unknown.", "That check is of clean faces. Among spectators only two values were checked, water's binding among O on Ru and CO's barrier to burning among O on Rh (with 0.44 of a layer, against the measured 0.5), and the mean absolute error was 0.18 eV (20% of the mean size) in rev-vdW-DF2, 0.33 (37%) in r²SCAN+rVV10, 0.18 (21%) in optB88-vdW and 0.27 (30%) in RPBE. These are too few for a pass.", "A lower arrangement may exist. A fragment that is no step's reactant has seldom had such a start.", "Of 161 random states and tops on covered faces, a search twice as long from another seed found one lower by over 0.1 eV for 29 (18%), by 1.12 eV at most, and only a higher one for 25. It found one for 1 of the 2 that had none.", "In 14 random cases with no spin in the narrower cells, VASP's r²SCAN+rVV10 gave the saddles' heights over their two ends within 0.008 eV of this program's on average (1.0% of their mean size), and 0.04 eV at worst."], "outcome": "On the lowest proposed path DFT found no saddle, and its start relaxed straight to the products. The top is no stationary point: DFT relaxed it with its reacting coordinates held where PET-MAD's path was highest, and with springs on any other bond within the adsorbate that was about to part.", "entrance": "PET-MAD pressed the molecule through the layer onto the slab and lifted it off in several ways, and DFT relaxed only the highest point of the lowest one or two, with the height of its centre held and springs that keep its bonds from stretching far, which can raise it. A point whose layer then moved by over 0.8 Å is passed over, so the easiest way in may be lower. It lay 3.3 Å from the slab, and at 0.05 eV against the free molecule in rev-vdW-DF2. So no clear barrier over the gas was seen, but the potential may hide one further in.", "in_rev-vdW-DF2": {"apart": {"MoO2Cl2*": "Mo to 4 Mo; Cl to 2 Mo; O to 2 Mo; O to 3 Mo; Mo to a spectator's O; Mo to a spectator's C", "O*": "O to 3 Mo"}, "along_the_path": {"top": {"eV_against_the_top_on_the_structures_mesh": 0.0, "parting_Mo1–O5_Å": 2.77, "bonded": "Mo to 3 Mo; Cl to 1 Mo; O to 3 Mo (×2); Mo to a spectator's O; Mo to a spectator's C"}, "after": {"eV_against_the_top_on_the_structures_mesh": -0.15, "parting_Mo1–O5_Å": 3.06, "bonded": "Mo to 3 Mo; Cl to 1 Mo; O to 3 Mo (×2); Mo to a spectator's O; Mo to a spectator's C"}}, "at_the_top": {"bonds_to_the_slab_Å": {"Mo1–Mo(s)": [2.63, 2.83, 3.34], "Cl3–Mo(s)": [2.52], "O4–Mo(s)": [2.1, 2.14, 2.14], "O5–Mo(s)": [1.97, 2.08, 2.08]}, "own_bonds_Å": {"Mo1–Cl2": 2.28, "Mo1–Cl3": 2.37, "Mo1–O4": 2.04}, "bader_charge_e": -1.28, "bader_charges_e": {"Mo1": 1.64, "Cl2": -0.39, "Cl3": -0.45, "O4": -1.05, "O5": -1.02}, "work_function_eV": {"the_layer_alone": 6.63, "with_it": 6.61}, "wavenumbers_cm-1": "68 84 130 168 187 198 228 318 354 388 405 420 465 483 566", "to_the_nearest_spectators_Å": ["Mo1–O(l) 1.89", "Mo1–C(l) 2.44", "O5–C(l) 2.59", "Cl3–C(l) 2.91"], "structure_Å": "Mo1 0.00 0.00 2.26; Cl2 0.32 1.22 4.16; Cl3 2.24 -0.78 2.41; O4 -0.65 1.64 1.25; O5 1.92 1.68 1.18; Mo(s) 1.76 -0.05 0.04; Mo(s) -0.16 -2.49 0.04; Mo(s) -0.91 0.15 -0.20; Mo(s) 0.72 2.57 -0.10; Mo(s) -1.97 2.62 -0.13; Mo(s) 3.49 2.46 0.07; O(l) -1.65 -0.89 2.52; C(l) -1.89 -1.12 1.19; C(l) 4.44 1.83 1.77; C(l) 3.18 -3.46 1.79"}}, "notes": ["Where a top lies below the reactants or the products, the barrier is only the rise to the higher of those.", "In RPBE the reactant lies above the free molecule at this structure, so barriers and rates from that state mean little there."], "doubts": ["Some of these results are doubtful; see the notes after them."], "notes_on_the_results": {"doubts": ["On PET-MAD 8 of 56 starts of MoO2Cl2* broke up, so it may split where it reaches the slab, as most of those starts put it in a ready hole in the layer. Its state is only the lowest that stayed whole.", "On PET-MAD 51 of 64 starts of MoO2Cl2* on the clean face broke up, so it may split as it lands. Its state is only the lowest that stayed whole.", "Another path has a saddle in rev-vdW-DF2, at +1.35 eV from this top."]}, "run_times": ["a search for a fragment's layers with the learned potential PET-MAD (104 atoms): 2,762 s on 16 vCPUs (AMD EPYC).", "anneals by molecular dynamics, and relaxations with a learned potential, and not DFT (88 atoms): 91 s on one shared H100.", "relaxations with a learned potential, and not DFT (88 atoms): 1 s on one shared H100.", "rev-vdW-DF2 relaxation of a slab in our DFT code, 5 runs (88 atoms): 81 to 488 s each on 16 vCPUs (AMD EPYC, Intel Xeon).", "rev-vdW-DF2 single point on a slab in our DFT code, with a search for lower electronic states, 4 runs (88 to 93 atoms): 43 to 470 s each on 16 vCPUs (AMD EPYC, Intel Xeon).", "a search for a fragment's poses with the learned potential PET-MAD (69 atoms): 303 s on 16 vCPUs (AMD EPYC).", "a search for a step's saddles with the learned potential PET-MAD, 3 runs (69 to 93 atoms): 516 to 1,841 s each on 16 vCPUs (AMD EPYC, Intel Xeon).", "a search for a fragment's poses among spectators with the learned potential PET-MAD (93 atoms): 889 s on 16 vCPUs (AMD EPYC).", "rev-vdW-DF2 search for a saddle and its ends in our DFT code, with the learned potential PET-MAD choosing the steps (93 atoms): 3,571 s on 16 vCPUs (Intel Xeon).", "r²SCAN+rVV10 single point on a slab in our DFT code, with a search for lower electronic states, 2 runs (88 to 93 atoms): 174 to 214 s each on 16 vCPUs (AMD EPYC).", "optB88-vdW single point on a slab in our DFT code, with a search for lower electronic states, 2 runs (88 to 93 atoms): 65 to 120 s each on 16 vCPUs (AMD EPYC).", "RPBE single point on a slab in our DFT code, with a search for lower electronic states, 2 runs (88 to 93 atoms): 45 to 53 s each on 16 vCPUs (AMD EPYC).", "rev-vdW-DF2 force constants of an adsorbate by finite differences in our DFT code (93 atoms): 616 s on 16 vCPUs (Intel Xeon)."]}